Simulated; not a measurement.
{"formula": "Tl2Se5", "space_group": "C2/m", "property": "band gap", "method": {"name": "HSE06, without phonons or spin–orbit coupling, but for the values that name the coupling", "program": "dft", "known_error": "In our tests on 27 semiconductors to which it gave under 1 eV, HSE06 missed the measured gap by 0.2 eV on average."}, "notes": ["HSE06's band edges were sought on its k-mesh, at points where the ground state's bands lie at or near their edges, and where its own levels pointed to a narrower gap. So a place that symmetry doesn't fix is usually taken from those bands, and is only rough.", "The change that spin–orbit coupling makes to the gap is from HSE06 made self-consistent with it.", "In our tests on 16 gaps under 4 eV, HSE06 with the coupling was 0.2 eV narrower than measured on average, and it can be 1 eV narrower in an ionic crystal.", "Coordinates of k are in the reciprocal axes of the conventional cell."], "values": {"band_gap_eV": 0.75, "gap_type": "indirect", "valence_top_at": "near k = (0.04, 0.05, −0.25)", "conduction_bottom_at": "near k = (0, 0.43, 0.5)", "least_direct_gap_eV": 0.83, "least_direct_gap_at": "near k = (0.43, 0, 0.3)", "band_gap_with_spin_orbit_eV": 0.7, "least_direct_gap_with_spin_orbit_eV": 0.77}, "structure": {"cell": {"a": 10.626, "b": 8.228, "c": 4.93, "beta": 116.32}, "sites": [["Tl", "4i", 0.314, 0, 0.6424], ["Se", "2a", 0, 0, 0], ["Se", "8j", 0.0902, 0.2329, 0.751]], "relaxed_in": "r²SCAN+rVV10", "starting_structure": "a calculated one, made by putting other elements into a structure from the Materials Project or the Crystallography Open Database and relaxing it with the learned potential PET-OMat"}, "ground_state": {"method": "r²SCAN+rVV10", "program": "dft", "energy_above_hull_meV_per_atom": 19, "band_gap_eV": 0.43, "band_gap_with_spin_orbit_eV": 0.4, "magnetic_order": "none"}, "notes_on_the_results": {"notes": ["The coupling changes the ground state's gap by at most a third, and on average narrows its direct gaps by under a third of the least one, so the bands are taken not to be inverted by it."]}, "run_times": {"this_property": ["HSE06 single point with band energies, 3 runs (7 atoms): from 24 s (45 k-points, bands at 10 k-points) to 40 s (90 k-points, bands at 9 k-points) on 16 vCPUs (Intel Xeon), summing to 92 s.", "HSE06+SOC single point with band energies (7 atoms, 75 k-points, bands at 4 k-points): 4.8 min on 16 vCPUs (Intel Xeon).", "Together these used 1.7 vCPU-hours."]}}